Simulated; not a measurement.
{"formula": "BaFeBP2O9", "space_group": "P-1", "property": "altermagnetism and spin splitting", "method": {"name": "r²SCAN+U (U = 2.5 eV on Fe)", "program": "dft", "known_error": "Its classing of a given order agreed with a second analysis for all 137 antiferromagnets in our tests, so it is as sure as the calculated order and structure."}, "notes": ["The remaining notes are on the crystal's structure and ground state.", "In our tests on oxides, the gap in r²SCAN with a U missed measured ones by 0.5 eV on average, and was about as often too wide as too narrow.", "r²SCAN+U can choose the wrong magnetic order, or give one to a crystal that really has none."], "values": {"is_altermagnet": false, "largest_spin_moment_within_a_sphere_μB": 3.85}, "structure": {"cell": {"a": 5.289, "b": 8.037, "c": 8.21, "alpha": 88.62, "beta": 87.95, "gamma": 79.77}, "sites": [["Ba", "2i", 0.2278, 0.1338, 0.3089], ["Fe", "2i", 0.2223, 0.2104, 0.8062], ["B", "2i", 0.3741, 0.5436, 0.7386], ["P", "2i", 0.2771, 0.8132, 0.9444], ["P", "2i", 0.2992, 0.705, 0.4261], ["O", "2i", 0.0051, 0.7847, 0.9908], ["O", "2i", 0.0489, 0.8115, 0.3669], ["O", "2i", 0.2127, 0.4369, 0.7937], ["O", "2i", 0.2375, 0.6637, 0.6074], ["O", "2i", 0.254, 0.9501, 0.8071], ["O", "2i", 0.3715, 0.5369, 0.3348], ["O", "2i", 0.4221, 0.8576, 0.0887], ["O", "2i", 0.4462, 0.6545, 0.865], ["O", "2i", 0.4853, 0.1896, 0.5855]], "relaxed_in": "r²SCAN+U (U = 2.5 eV on Fe)", "starting_structure": "a calculated one from the Alexandria database"}, "ground_state": {"method": "r²SCAN+U", "program": "dft", "energy_above_hull_meV_per_atom": 23, "magnetic_order": "antiferromagnetic"}, "notes_on_the_results": {"notes": ["In the calculated order, spins are parallel out to 5.18 Å, and opposed in all of the Fe–Fe pairs at 5.29 Å and in all at 5.37 Å. The real crystal's pattern can be another.", "It isn't an altermagnet, since a translation takes one spin's atoms to the other's, which makes the two spins' bands the same at every k-point. None of the orders that were searched is one."]}}